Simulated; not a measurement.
{"formula": "YZnGa", "space_group": "P-6m2", "property": "Bader charges", "method": {"name": "r²SCAN, with Bader's analysis of the density", "program": "our DFT code", "known_error": "In our tests on over 100 crystals, our DFT code's and VASP's mean charges of an element differed by 0.01 e in the median, and by about 0.3 e at most, in perchlorates, where our DFT code's match a calculation with all the electrons."}, "notes": ["A Bader charge is not an oxidation state: in a salt it's usually smaller, and in an alloy it also counts how the atoms share the space.", "Our own script averages the atoms' charges, and gives any maximum of the density on a bond between two like atoms of a non-metal or metalloid to those atoms.", "Electrons between the atoms, as in an electride, count as an atom's unless the density has a maximum there."], "caution": "The crystal's structure or ground state is in some doubt; see the notes after the results.", "values": {"mean_charges_e": {"Y": 1.62, "Zn": -0.68, "Ga": -0.94}, "mean_basin_volumes_Å3": {"Y": 16.4, "Zn": 20.5, "Ga": 23.3}}, "structure": {"cell": {"a": 4.348, "c": 3.676}, "sites": [["Y", "1a", 0, 0, 0], ["Zn", "1d", "1/3", "2/3", 0.5], ["Ga", "1f", "2/3", "1/3", 0.5]], "relaxed_in": "r²SCAN", "starting_structure": "a calculated one from the Alexandria database"}, "ground_state": {"method": "r²SCAN", "program": "our DFT code", "energy_above_hull_meV_per_atom": 39, "magnetic_order": "none"}, "notes_on_the_results": {"notes": ["The remaining notes are on the crystal's structure and ground state.", "The crystal lies 39 meV per atom above another structure of this formula, one built by analogy with a form of ErZnGa, in space group P6_3mc.", "Another structure of this formula, one from the Materials Project in space group P6_3/mmc, lies 14 meV per atom below the crystal."]}, "run_times": {"this_property": ["Our DFT code, r²SCAN single point with Bader charges (3 atoms, 4,050 k-points): 28 s on 4 vCPUs (Intel Xeon)."]}}